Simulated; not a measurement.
{"material": "amorphous Sn₅₂Ga₂₇In₁₁Zn₁₀ oxide", "nominal_atomic_percent": {"Ga": 9.96, "In": 4.06, "O": 63.1, "Sn": 19.19, "Zn": 3.69}, "how_its_cells_were_made": "The learned potential PET-MAD-S 1.6 cooled 6 melts of about 99 atoms (starting temperature 3100 to 3800 K) at 69 to 84 K/ps, with its pressure corrected to DFT's, to 45% of their starting temperature, and then to 300 K in a few ps. VASP, in r²SCAN+rVV10 without spin, then relaxed each glass's atoms and volume at 0 K. Springs kept the hot anions from pairing. So fast a quench leaves more disorder than a real glass has, and the composition may really crystallise or unmix.", "cell": "Number 4 of 6. One cell's values scatter about the glass's.", "atoms_in_the_cell": {"Ga": 10, "In": 4, "O": 63, "Sn": 19, "Zn": 4}, "structure": {"method": "A learned potential's quench, last relaxed in r²SCAN+rVV10 by our DFT code.", "cubic_cell_side_angstrom": 10.755, "positions_angstrom": {"Ga": [[2.61, 4.85, 4.86], [3.2, 1.36, 4.19], [6.53, 9.91, 8.9], [8.59, 3.01, 2.51], [3.85, 7.18, 1.05], [2.16, 7.17, 7.17], [4.7, 3.79, 3.01], [2.67, 4.54, 0.17], [10.0, 4.38, 10.75], [0.82, 0.99, 7.25]], "In": [[7.32, 5.92, 3.37], [0.8, 7.21, 10.51], [8.17, 7.39, 10.18], [9.21, 8.67, 2.75]], "O": [[3.17, 3.82, 1.94], [7.68, 7.51, 1.52], [10.0, 9.94, 4.23], [0.14, 1.06, 9.01], [8.06, 5.96, 6.87], [6.96, 5.6, 9.64], [6.14, 1.13, 9.11], [10.1, 1.41, 6.01], [9.05, 6.78, 3.99], [4.26, 5.63, 10.63], [3.09, 6.69, 4.13], [2.88, 8.81, 0.72], [5.92, 3.54, 7.92], [5.23, 7.97, 10.74], [9.66, 4.08, 8.89], [8.02, 3.92, 4.07], [7.69, 10.66, 7.56], [7.14, 9.88, 10.67], [2.46, 0.15, 8.01], [3.11, 3.2, 9.74], [1.99, 1.17, 2.73], [0.76, 3.6, 0.78], [0.91, 9.11, 9.76], [1.4, 2.77, 7.52], [6.1, 6.97, 4.73], [2.25, 2.99, 4.52], [4.46, 4.48, 4.75], [8.52, 4.11, 1.08], [9.13, 8.92, 9.31], [7.53, 1.55, 2.38], [2.27, 0.4, 5.5], [2.46, 5.36, 6.68], [5.49, 0.1, 1.62], [4.82, 1.33, 6.44], [10.35, 4.68, 6.06], [4.85, 2.04, 3.61], [10.48, 10.29, 1.32], [1.44, 5.32, 9.61], [7.25, 9.53, 3.17], [3.07, 7.6, 8.76], [2.78, 8.61, 6.1], [0.62, 7.53, 4.97], [0.11, 9.93, 6.78], [5.91, 4.95, 2.29], [4.83, 7.87, 2.49], [1.96, 9.08, 3.27], [1.12, 5.05, 3.64], [8.77, 1.33, 10.56], [5.85, 2.83, 0.37], [4.65, 9.77, 8.6], [7.42, 0.87, 5.19], [10.21, 2.68, 3.36], [6.68, 8.01, 8.55], [2.48, 0.5, 0.03], [8.11, 2.98, 6.83], [9.78, 6.19, 10.52], [2.2, 6.31, 1.26], [5.2, 6.24, 7.26], [0.02, 7.66, 1.84], [4.43, 10.27, 4.21], [0.34, 6.71, 7.53], [5.39, 8.98, 6.13], [8.52, 8.39, 6.14]], "Sn": [[6.72, 7.52, 6.56], [6.2, 0.52, 3.57], [8.99, 10.38, 5.97], [4.98, 6.8, 9.14], [6.92, 1.17, 0.42], [6.21, 8.96, 1.48], [9.44, 3.11, 5.26], [7.81, 4.46, 8.17], [9.78, 6.72, 5.89], [3.91, 10.35, 6.71], [6.65, 1.6, 7.11], [1.33, 3.17, 2.7], [4.43, 8.17, 4.44], [1.36, 6.95, 3.08], [0.77, 4.59, 7.83], [2.84, 9.65, 9.58], [9.95, 10.49, 10.12], [1.1, 9.53, 5.06], [1.71, 10.27, 1.62]], "Zn": [[6.57, 4.57, 0.52], [4.83, 2.58, 9.5], [1.74, 1.94, 9.63], [4.9, 4.45, 6.55]]}}, "density": {"method": "The volume that VASP's r²SCAN+rVV10 gave after the learned potential's quench.", "known_error": "It was 4% from the measured density (root mean square) in 45 oxide glasses and dense films.", "g_per_cm3": 6.25}, "thermal_conductivity": {"method": "Calculated by the harmonic theory of Allen and Feldman, in r²SCAN+rVV10 without spin, by our plane-wave PAW DFT code. That relaxed the cell's atoms again at its volume, to 0.003 eV/Å, and found its force constants by perturbation theory, at 500 eV and Γ. They were interpolated to 4×4×4 wavevectors, with the long-ranged forces of the Born charges. A mode's diffusivity sums its couplings to the others by the heat flux, and we gave that sum's delta function a Gaussian's standard deviation of 1.1 meV, which is four spacings of the lower half of the modes. The modes have Bose–Einstein statistics, and the structure is frozen at every temperature. Anharmonicity, the long free paths of sound waves, any electrons' heat and a film's interfaces are left out.", "known_error": "It usually reads low, and it failed its check on films. For about 55 bulk oxide glasses at room temperature, it gave a median 0.8 of the measured value, and 0.65 to 1.1 for eight in ten. About a quarter of those were measured as diffusivities, which we multiplied by our own heat capacities. For 19 oxide and nitride films the median was 0.8 too, but that range was 0.5 to 1.6, and it predicted the changes between one laboratory's films no better than assuming none. In–Zn and In–Ga–Zn oxides read 0.45 to 0.75, and no oxide of Hf or Zr could be checked. Other temperatures are nearly unchecked, and the cold values can be much lower still, as Si₃N₄'s was at 100 K.", "at_300_k_w_per_m_k": 0.799, "along_x_y_and_z_at_300_k_w_per_m_k": [0.774, 0.814, 0.81], "by_temperature_w_per_m_k": {"100 K": 0.434, "150 K": 0.578, "200 K": 0.679, "250 K": 0.749, "300 K": 0.799, "400 K": 0.861, "500 K": 0.896, "600 K": 0.916}}, "dielectric_response": {"method": "Perturbation theory in r²SCAN+rVV10 by our DFT code, on a shifted 2×2×2 mesh, with the ions' part from the harmonic modes at Γ. One soft mode can dominate that part in a cell.", "known_error": "These weren't themselves checked against measurements. In 356 oxide cells both constants were a median 2% above those of a method in VASP, whose static constant erred by about 25% against measured oxides. That one was 1.6 to 1.8 times too high for five of nine films with much La or Zr, and only 0.4 to 0.6 of the four highest measured constants, those of Nb₂O₅, SrTa₂O₆, LaLuO₃ and a bismuth borate.", "electronic_dielectric_constant": 4.15, "static_dielectric_constant": 15.1, "mean_born_charges_e": {"Ga": 3.14, "In": 3.3, "O": -2.06, "Sn": 4.02, "Zn": 2.15}}, "run_times": ["r²SCAN+rVV10 relaxation, perturbation theory with a field and Allen–Feldman sums in our DFT code (100 atoms): 729 s on 16 vCPUs (AMD EPYC)."]}